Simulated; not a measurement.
{"formula": "BaSrSeS", "space_group": "R3m", "property": "Raman spectrum", "method": {"name": "harmonic modes at Γ, from force constants by displacements in r²SCAN+rVV10, and Born charges and Raman tensors by perturbation theory in r²SCAN, with Placzek's formula for a powder's areas at 532 nm and 300 K, off resonance", "program": "The DFT code, with our own scripts for the modes, their symmetries and their areas", "known_error": "In our tests on 40 insulators, half of 110 measured Raman lines were met within 1.4%, and nine in ten within 7%; the line of largest area was the one that is measured strongest in 8 of 10 crystals (whose spectra we took from memory), and no efficiency was set against a measured one."}, "notes": ["Strongest means of largest area. Widths aren't calculated, and a narrow line may stand taller.", "Only a few kinds of bond are examined in naming a mode's motion, so it may also stretch others.", "Stability away from Γ wasn't calculated.", "The remaining notes are on the crystal's structure and ground state.", "The gap in r²SCAN+rVV10 is typically 20 to 30% too narrow, by our tests."], "caution": "Some of these results are doubtful; see the notes after them.", "structure": {"cell": {"a": 4.46, "c": 21.925}, "sites": [["Ba", "3a", 0, 0, 0], ["Sr", "3a", 0, 0, 0.4946], ["Se", "3a", 0, 0, 0.2424], ["S", "3a", 0, 0, 0.7516]], "relaxed_in": "r²SCAN+rVV10", "starting_structure": "a calculated one from the Alexandria database"}, "values": {"lines_allowed_by_symmetry": 6, "strongest_line_cm-1": 205, "strongest_line_percent_of_area": 31, "strongest_line_efficiency_1e-9_per_cm_per_sr": 13, "total_efficiency_1e-9_per_cm_per_sr": 41, "lines": [{"frequency_cm-1": 88, "symmetry": "E", "area_percent_of_strongest": 26, "kinetic_energy_and_motion": "Ba 52%, Sr 42%"}, {"frequency_cm-1": 124, "symmetry": "E", "area_percent_of_strongest": 46, "kinetic_energy_and_motion": "Se 71%, Sr 24%; stretches Sr–Se"}, {"frequency_cm-1": 131, "symmetry": "A1", "area_percent_of_strongest": 44, "kinetic_energy_and_motion": "Se 58%, Ba 36%"}, {"frequency_cm-1": 157, "symmetry": "A1", "area_percent_of_strongest": 74, "kinetic_energy_and_motion": "Sr 71%, Ba 22%; stretches Sr–Se"}, {"frequency_cm-1": 170, "symmetry": "E", "area_percent_of_strongest": 30, "kinetic_energy_and_motion": "S 88%; stretches Sr–S"}, {"frequency_cm-1": 205, "symmetry": "A1", "area_percent_of_strongest": 100, "kinetic_energy_and_motion": "S 86%; stretches Sr–S"}], "optical_modes_by_where_symmetry_allows_them": {"Raman and infrared": "3A1 + 3E"}, "mean_electronic_permittivity": 4.6}, "ground_state": {"method": "r²SCAN+rVV10", "program": "dft", "energy_above_hull_meV_per_atom": 29, "magnetic_order": "none"}, "notes_on_the_results": {"notes": ["The line at 157 cm⁻¹ is 74% as strong as the strongest, so the calculation's error could make them change places.", "In the vibration at 205 cm⁻¹, with the largest move of an atom taken as 0.1 Å, the first-order changes of length include +0.06 Å for Sr–S (3.07 Å long) and −0.06 Å for Ba–S (3.18 Å long).", "With a least direct gap of only 2.80 eV in r²SCAN+rVV10, the Raman strengths are rough, and in our test a gap of 1.2 eV gave ZnO the wrong strongest line. They grow fast as a gap narrows, so any error in the gap shows in them, and a laser of 2.33 eV that is near the real gap, or above it, gives other strengths, by resonance.", "Polar modes are given at their transverse frequencies, with only the Raman area that is scattered within about 15 cm⁻¹ of those. Their longitudinal and oblique waves scatter at other frequencies, up to 253 cm⁻¹, and are left out of the lines, the total and the shares."]}, "run_times": {"this_property": ["r²SCAN+rVV10 finite-difference Γ-point phonons with their ground state (4 atoms, 108 k-points): 10 s on 16 vCPUs (AMD EPYC).", "r²SCAN DFPT permittivity and Born charges with their ground state (4 atoms, 108 k-points, further k-points of its own for the field's response): 37 s on 4 vCPUs (Intel Xeon).", "r²SCAN DFPT Raman tensors and χ⁽²⁾ with their ground state (4 atoms, 5×5×5 k-mesh, 7×7×7 k-mesh for the density and further k-points of its own for the field's response): 59 s on 16 vCPUs (Intel Xeon).", "Together these used 21 vCPU-minutes."]}}